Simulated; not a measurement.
{"film": "organosilicate glass (SiCOH) with two methyl groups to three Si", "gas": "Kr", "method": "Plane-wave PAW DFT in VASP 6.6.1, at Γ, in fixed periodic cells with one neutral molecule or atom of the gas. The learned potential PET-MAD-S 1.6, with D3, proposed the sites and paths, and chose the optimiser's steps. Any structure here was then relaxed on r²SCAN+rVV10's own forces, with a cutoff of 400 eV and VASP's standard PAW datasets for most non-metals. Those settings also gave the vibrations, and leave multiple bonds such as N₂'s about 1% too long. Energies are single points at those structures, with more accurate datasets and a cutoff of 600 eV, in r²SCAN+rVV10, rev-vdW-DF2, PBE0-D3(BJ) and r²SCAN. The last lacks long-range dispersion, and any of them may prefer another site or path than the first's. Spin is assumed to be absent. Energies have no zero-point or thermal term, unless they say so.", "cells": "The film is modelled by 5 periodic cells, with no surface, which were chosen from 12 for a low energy and a wide gap. Each was built from chosen groups, with no dangling bond, by Wooten, Winer and Weaire's bond switching on our own rough springs, at a chosen 1.45 g/cm³, so its chemistry is assumed, and a deposited film has more defects. The learned potential PET-MAD-S 1.6 then relaxed each, with or without a brief anneal, and kept whichever of 50 or more local disturbances lowered it, and r²SCAN+rVV10 relaxed it to zero stress. This case tried 5 of them, with their atoms relaxed again in VASP.", "check_against_measurements": "This case has no verdict of its own. r²SCAN+rVV10's medians, with zero-point energy, were compared with measurements by marks that were set beforehand. For He, Ne, H₂, O₂, Ar and N₂ in plain, melt-quenched amorphous SiO₂ they're 0.07 eV from silica glass's heats of solution on average, and five bind too strongly. That passes the mark of 0.1 eV, but is 64% of their mean size, so it shows little more than that they're small. SiO₂ of ordinary density that was built by bond switching does the same.", "known_errors": "These are in r²SCAN+rVV10, with percentages of the values' mean size. A case's cells scatter by 0.12 eV (33%) on average, as a standard deviation, so a median of five is itself rough. In cells of 22 films, nearly all of light elements, eight k-points, relaxing at the final settings, or single points in a second code (our DFT code) each moved the value by at most 0.006 eV (under 2%) on average, as did eight copies of the cell with one molecule, in the learned potential. A harder search from another seed found a site more than 0.05 eV lower in 1 of 30 cells, by 0.38 eV (57% of that one).", "film_alone": {"atoms_in_a_cell": {"Si": 27, "C": 18, "O": 45, "H": 54}, "density_g_per_cm3": 1.61, "median_gap_at_Γ_eV": {"r²SCAN+rVV10": 6.12, "rev-vdW-DF2": 5.34, "PBE0-D3(BJ)": 7.88, "r²SCAN": 6.26}}, "definitions": "A cell's energy of solution is that of moving one molecule or atom from the vacuum to the lowest site found in that cell, and is negative where it binds. The gas has to stay whole, with no new covalent bond, though it may bind to a metal's ion, and H₂O, NH₃, HF and H₂ to any cation. The potential relaxed it from dozens of starts in each cell, and r²SCAN+rVV10 from the lowest few of those. A real film also has rare sites that cells so small lack, which could hold the first of a gas more tightly. The gas's vibrations are harmonic, with the film held. One whose force constant is negative or under 0.05 eV/Å² is listed as soft, and is raised to that wherever it's used. The film's strain energy is that of its atoms as they stand, with the gas taken away, minus the relaxed film's. Two of the film's atoms count as bonded up to 0.33 Å beyond their covalent radii's sum, but not a metal to a metal, Si or Ge, nor two cations that only share an edge. A bond is listed as broken or made only if their distance also changes by more than 0.5 Å.", "cells_with_a_value": 5, "median_energy_of_solution_eV": {"r²SCAN+rVV10": -0.24, "rev-vdW-DF2": -0.24, "PBE0-D3(BJ)": -0.24, "r²SCAN": -0.03}, "methods_with_dispersion_agree": {"on_the_sign": true, "spread_eV": 0.0, "as_a_percent_of_r²SCAN+rVV10's": 0}, "r²SCAN+rVV10's_median_with_the_gas's_zero-point_energy_eV": -0.23, "by_cell": {"cell 1": {"energy_above_the_free_gas_eV": {"r²SCAN+rVV10": -0.16, "rev-vdW-DF2": -0.1, "PBE0-D3(BJ)": -0.13, "r²SCAN": 0.07}, "r²SCAN+rVV10": {"zero-point_energy_above_the_free_gas's_eV": 0.01, "gas's_wavenumbers_per_cm": [40, 60, 70], "nearest_contacts_Å": "Kr···H 2.87, Kr···H 2.92, Kr···H 2.94, Kr···H 3.00, Kr···H 3.10, Kr···H 3.22", "gas's_Bader_charge": 0.01, "from_its_centre_to_the_untouched_film's_nearest_atom_Å": 2.64, "film's_largest_move_Å": "H 0.35", "film's_strain_energy_eV": 0.04, "film's_bonds_changed": "none", "film's_atoms_within_4_Å_of_that_centre": "H -2.59 -0.52 -1.14; H 1.50 -1.73 -1.81; H 2.07 -1.81 1.05; H 1.04 0.93 2.65; H -2.32 0.18 2.04; H -2.37 -2.13 -0.44; H -0.49 2.53 -2.03; O 0.63 3.21 0.36; O 3.35 0.43 -0.35; C -3.08 -1.32 -0.58; H -3.35 -0.91 0.40; H 1.10 -2.68 2.26; H -2.21 2.47 -1.62; C 2.56 -1.66 -2.08; C 1.09 1.98 2.96; O 2.33 1.14 -2.70; C -1.33 3.11 -1.64; Si 3.25 0.03 -1.92; O -1.84 3.07 1.20; C 2.11 -2.55 1.84; Si -0.88 3.72 0.05; H 0.42 -0.77 -3.74; Si 1.66 3.10 1.61"}}, "cell 2": {"energy_above_the_free_gas_eV": {"r²SCAN+rVV10": -0.26, "rev-vdW-DF2": -0.24, "PBE0-D3(BJ)": -0.24, "r²SCAN": -0.03}, "r²SCAN+rVV10": {"zero-point_energy_above_the_free_gas's_eV": 0.01, "gas's_wavenumbers_per_cm": [30, 50, 60], "nearest_contacts_Å": "Kr···H 3.27, Kr···H 3.28, Kr···H 3.28, Kr···O 3.30, Kr···O 3.34, Kr···O 3.35", "gas's_Bader_charge": 0.01, "from_its_centre_to_the_untouched_film's_nearest_atom_Å": 3.06, "film's_largest_move_Å": "H 0.38", "film's_strain_energy_eV": 0.01, "film's_bonds_changed": "none", "film's_atoms_within_4_Å_of_that_centre": "H -2.25 -1.83 -1.51; H -0.69 -2.47 -2.04; H 0.87 2.96 1.11; O -0.08 0.03 3.30; O -2.77 1.81 0.45; O -0.68 0.27 -3.27; O 2.99 -1.23 0.95; O 1.66 1.36 -2.75; O 1.17 -2.15 2.65; C -1.70 -2.21 -2.38; O -1.31 2.21 2.64; O 3.47 0.08 -1.30; O 1.54 -3.36 0.34; H 1.57 -1.75 -2.90; Si 2.27 -2.54 1.55; Si 0.24 1.57 -3.50"}}, "cell 3": {"energy_above_the_free_gas_eV": {"r²SCAN+rVV10": -0.24, "rev-vdW-DF2": -0.21, "PBE0-D3(BJ)": -0.24, "r²SCAN": -0.05}, "r²SCAN+rVV10": {"zero-point_energy_above_the_free_gas's_eV": 0.01, "gas's_wavenumbers_per_cm": [20, 40, 50], "nearest_contacts_Å": "Kr···H 2.97, Kr···H 3.12, Kr···H 3.23, Kr···H 3.29, Kr···H 3.34, Kr···H 3.37", "gas's_Bader_charge": 0.0, "from_its_centre_to_the_untouched_film's_nearest_atom_Å": 2.87, "film's_largest_move_Å": "H 1.85", "film's_strain_energy_eV": 0.02, "film's_bonds_changed": "none", "film's_atoms_within_4_Å_of_that_centre": "H 1.89 -2.27 0.27; H -3.09 -0.46 0.12; H 0.43 2.71 1.71; H 1.99 2.47 0.90; H 0.68 -2.60 -2.00; H 3.21 0.53 -0.86; H 0.30 -1.84 2.89; H -1.12 -3.24 -0.23; O 0.02 3.22 -1.28; H -2.92 -0.98 1.81; H 1.75 -1.45 -2.81; C 1.28 3.22 1.25; O -1.06 -0.53 -3.50; H -0.60 1.66 3.32; H 2.89 0.89 2.29; C -3.60 -0.51 1.09; C 2.97 -2.43 0.20; H 3.35 -1.86 -0.65; C 1.08 -2.29 -2.97; H 0.43 -3.89 0.36; H 1.26 -0.60 3.70"}}, "cell 4": {"energy_above_the_free_gas_eV": {"r²SCAN+rVV10": -0.23, "rev-vdW-DF2": -0.24, "PBE0-D3(BJ)": -0.25, "r²SCAN": -0.07}, "r²SCAN+rVV10": {"zero-point_energy_above_the_free_gas's_eV": 0.0, "gas's_wavenumbers_per_cm": [20, 30, 30], "nearest_contacts_Å": "Kr···H 3.15, Kr···H 3.29, Kr···H 3.35, Kr···H 3.43, Kr···H 3.43, Kr···H 3.43", "gas's_Bader_charge": 0.0, "from_its_centre_to_the_untouched_film's_nearest_atom_Å": 3.12, "film's_largest_move_Å": "H 0.04", "film's_strain_energy_eV": 0.0, "film's_bonds_changed": "none", "film's_atoms_within_4_Å_of_that_centre": "H -0.70 -2.89 1.03; H -2.96 1.17 -0.84; H 3.26 0.41 0.65; H 0.32 1.47 3.08; H 0.29 -0.67 -3.35; H -3.09 -0.22 1.46; H -1.46 -0.42 -3.24; H 3.03 0.52 -1.99; H 2.20 -2.17 -2.10; O 0.91 -1.56 3.30; H -1.18 0.66 3.58; H 3.01 2.04 1.28; C -0.59 -0.30 -3.89"}}, "cell 5": {"energy_above_the_free_gas_eV": {"r²SCAN+rVV10": -0.27, "rev-vdW-DF2": -0.24, "PBE0-D3(BJ)": -0.24, "r²SCAN": -0.03}, "r²SCAN+rVV10": {"zero-point_energy_above_the_free_gas's_eV": 0.01, "gas's_wavenumbers_per_cm": [40, 60, 60], "nearest_contacts_Å": "Kr···H 2.90, Kr···H 2.97, Kr···H 3.04, Kr···H 3.15, Kr···H 3.25, Kr···H 3.30", "gas's_Bader_charge": 0.01, "from_its_centre_to_the_untouched_film's_nearest_atom_Å": 2.77, "film's_largest_move_Å": "H 0.20", "film's_strain_energy_eV": 0.01, "film's_bonds_changed": "none", "film's_atoms_within_4_Å_of_that_centre": "H -2.20 1.64 -0.95; H 1.34 -2.39 -1.14; H -1.40 -1.40 -2.31; H 1.29 2.76 0.78; H -0.44 3.15 0.68; H -0.11 1.74 -2.80; H 0.09 2.96 -1.53; O -1.68 -1.93 2.15; O -3.14 0.06 1.35; O 2.75 1.49 -1.38; O 2.68 -1.48 1.60; O 0.63 -3.07 1.80; C 0.52 3.46 1.10; C 0.41 2.66 -2.52; O 1.88 0.57 3.12; O 3.46 1.01 1.10; C 2.02 -3.11 -0.68; Si 2.10 -2.91 1.15; C -3.12 2.12 -0.62; Si 3.14 -0.08 2.29; H 1.22 -1.09 -3.54; H -3.04 -0.73 -2.37; C -2.35 -1.43 -2.86; H 2.77 -1.02 -2.66"}}}, "run_times": ["r²SCAN+rVV10 relaxation and vibrations of the free gas, in VASP (1 atoms): 47 s on 16 vCPUs (AMD EPYC).", "single points in r²SCAN+rVV10, then rev-vdW-DF2, then r²SCAN, then PBE0-D3(BJ), in VASP, 16 runs (1 to 145 atoms): 177 to 3,517 s each on 16 vCPUs (AMD EPYC, Intel Xeon).", "r²SCAN+rVV10 relaxation of the film alone, in VASP, 11 runs (144 atoms): 234 to 1,205 s each on 16 vCPUs (AMD EPYC, Intel Xeon).", "the search for sites and paths with the learned potential PET-MAD-S 1.6, 5 runs (145 atoms): 1,916 to 3,343 s each on 16 vCPUs (AMD EPYC, Intel Xeon).", "r²SCAN+rVV10 relaxation of the gas at a site, in VASP, 20 runs (145 atoms): 160 to 785 s each on 16 vCPUs (AMD EPYC, Intel Xeon).", "r²SCAN+rVV10 search for the saddle at a top, in VASP, 34 runs (145 atoms): 464 to 2,436 s each on 16 vCPUs (AMD EPYC, Intel Xeon).", "r²SCAN+rVV10 relaxations from both sides of the highest top, in VASP, 5 runs (145 atoms): 931 to 3,219 s each on 16 vCPUs (AMD EPYC, Intel Xeon).", "single points in r²SCAN+rVV10, in VASP, 10 runs (144 atoms): 261 to 1,289 s each on 16 vCPUs (AMD EPYC, Intel Xeon).", "r²SCAN+rVV10 vibrations of the gas in the held film, in VASP, 10 runs (145 atoms): 433 to 748 s each on 16 vCPUs (AMD EPYC, Intel Xeon).", "r²SCAN+rVV10 second search for a saddle, with the electrons converged to 1e-7 eV, in VASP, 4 runs (145 atoms): 603 to 1,184 s each on 16 vCPUs (Intel Xeon)."]}